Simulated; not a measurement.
{"formula": "HgSO4", "space_group": "Pmn2_1", "property": "relaxed structure and ground state", "method": {"name": "BLYP", "program": "dft", "in_general": "The crystal is relaxed with density functional theory in a plane-wave PAW code, using BLYP, a GGA functional, with spin. DFT starts from a learned potential's guess (PET-MAD or PET-OMat) where that lies near the starting structure, and from the starting structure too where the guess goes far. A few collinear magnetic orders are tried wherever a moment survives, and the relaxation keeps the starting symmetry unless such an order lowers it. All this is at 0 K, for perfectly ordered crystals, without zero-point energy, spin–orbit coupling, a Hubbard U or long-range dispersion forces."}, "structure": {"cell": {"a": 6.504, "b": 5.337, "c": 5.347}, "sites": [["Hg", "2a", 0, 0.2182, 0], ["S", "2a", 0, 0.6821, 0.5328], ["O", "2a", 0, 0.4225, 0.437], ["O", "2a", 0, 0.6891, 0.8093], ["O", "4b", 0.18, 0.836, 0.4251]], "relaxed_in": "BLYP", "starting_structure": "a measured one from the Crystallography Open Database", "before_relaxation": {"space_group": "Pmn2_1", "cell": {"a": 6.572, "b": 4.778, "c": 4.812}, "sites": [["Hg", "2a", 0, 0.1724, 0], ["S", "2a", 0, 0.6745, 0.4944], ["O", "2a", 0, 0.3709, 0.432], ["O", "2a", 0, 0.7124, 0.7893], ["O", "4b", 0.1791, 0.8104, 0.3561]]}}, "values": {"volume_Å3_per_atom": 15.47, "density_g_per_cm3": 5.31, "formation_energy_eV_per_atom": -0.84, "band_gap_eV": 1.51, "least_direct_gap_eV": 1.63, "magnetic_order": "none"}, "measured": ["Measured at an unlisted temperature: a = 6.572 Å, b = 4.778 Å and c = 4.812 Å (Zeitschrift für Kristallographie 153, 121, 1980; COD 8103528). The relaxed volume is 22.8% larger. In the measured cell, the relaxed fractional coordinates put every atom within 0.29 Å of its measured place. One Hg atom's nearest neighbours in the measured crystal include O at 2.28 Å, and in the relaxed one those two lie 2.58 Å apart."], "notes_on_the_results": {"notes": ["Relaxed HgSO₄: space group Pmn2_1, 12 atoms in the primitive cell, 15.47 Å³ per atom, 5.31 g/cm³", "Neighbours: Hg has 4 O (2 at 2.14, 1 at 2.58 and 1 at 2.71 Å, the nearest two 153° apart) [HgO₄, with angles of 87, 93, 103 and 153°; 1 more O at 3.00 Å]. S has 4 O (2 at 1.48 and 2 at 1.54 Å). O1 has 1 S at 1.48 Å and 1 Hg at 2.58 Å (S–O–Hg 135°). O2 has 1 S at 1.48 Å and 1 Hg at 2.71 Å (S–O–Hg 111°). O3 has 1 S at 1.54 Å and 1 Hg at 2.14 Å (S–O–Hg 127°).", "The strongest bonds, judged by their lengths, form chains, and the shortest contact between those is Hg–O at 2.58 Å.", "Formation energy: −0.840 eV per atom, from solid Hg (space group R-3m), orthorhombic S₈ (space group Fddd) and O₂ molecules.", "Magnetism: no moments survive from a start with parallel spins.", "Band gap (BLYP): 1.51 eV, indirect, from a point near k = (0.42, 0.5, 0) to Γ. The least direct gap is 1.63 eV, at Γ. Here k is in the reciprocal axes of the conventional cell."]}, "run_times": {"this_calculation": ["BLYP single point (12 atoms, 72 k-points, spin-polarised): 11 s on 4 vCPUs (AMD EPYC).", "BLYP relaxation, 2 runs (12 atoms): 17 s (54 k-points, 7 steps) and 24 s (72 k-points, 14 steps) on 4 vCPUs (AMD EPYC).", "BLYP relaxation (12 atoms, 200 k-points, 2 steps): 5 s on 16 vCPUs (AMD EPYC).", "BLYP single point with band energies, 3 runs (12 atoms, 54 k-points): from 6 s (bands at 7 k-points) to 15 s (bands at 94 k-points) on 4 vCPUs (AMD EPYC), summing to 28 s.", "Together these used 6.7 vCPU-minutes."]}}